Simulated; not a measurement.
{"formula": "Ba2SmOsO6", "space_group": "Fm-3m", "property": "altermagnetism and spin splitting", "method": {"name": "r²SCAN", "program": "our DFT code", "known_error": "Its classing of a given order agreed with a second analysis for all 137 antiferromagnets in our tests, so it is as sure as the calculated order and structure."}, "notes": ["These values belong to the calculated collinear order, which may well not be the real one, and another order would have others.", "The class leaves out the moments of the 4f electrons that are held in the core, and so holds only while those have no order of their own.", "The values leave out spin–orbit coupling.", "The remaining notes are on the crystal's structure and ground state.", "Sm is calculated as trivalent, with its 4f electrons held in the core, so their moment and levels are left out. Its PAW file is pslibrary's, regenerated with an added f projector that was set by agreement with VASP.", "Sm's empty 4f level may really lie below the conduction band, and narrow the gap.", "The ground state's values with spin–orbit coupling are our DFT code's without it, plus the changes that VASP finds in r²SCAN, since our DFT code can't add it with our PAW files that hold 4f electrons in the core.", "The magnetic orders were compared without spin–orbit coupling, which is strong on Os, and can change which is lowest.", "r²SCAN can choose the wrong magnetic order, or give one to a crystal that really has none."], "caution": "The crystal's structure or ground state is in some doubt; see the notes after the results.", "values": {"is_altermagnet_without_4f_moments": false, "largest_spin_moment_within_a_sphere_without_4f_moments_μB": 1.34}, "structure": {"cell": {"a": 8.473}, "sites": [["Ba", "8c", 0.25, 0.25, 0.25], ["Sm", "4a", 0, 0, 0], ["Os", "4b", 0.5, 0.5, 0.5], ["O", "24e", 0.2685, 0, 0]], "relaxed_in": "r²SCAN", "starting_structure": "a calculated one from the Materials Project"}, "ground_state": {"method": "r²SCAN", "program": "our DFT code", "energy_above_hull_meV_per_atom": 0, "magnetic_order_without_4f_moments": "antiferromagnetic"}, "notes_on_the_results": {"notes": ["In the calculated order, spins are opposed in 2/3 of the Os–Os pairs at 5.99 Å and in none at 8.47 Å. The real crystal's pattern can be another.", "It isn't an altermagnet, since a translation takes one spin's atoms to the other's, which makes the two spins' bands the same at every k-point. None of the orders that were searched is one.", "The remaining notes are on the crystal's structure and ground state.", "Without a U, the gap in r²SCAN of a compound with moments on an open d shell can be several times too narrow."]}}